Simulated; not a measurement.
{"formula": "K4SrU3O12", "space_group": "Im-3m", "property": "large polarons", "method": {"name": "r²SCAN, by Fröhlich's model and Feynman's solution of it, from the band masses, the Born charges and the vibrations at Γ", "program": "dft", "known_error": "In our tests on six simple semiconductors and halides, the electrons' coupling lay within 20% of the value that follows from measurements in five (listed by Devreese, arXiv:cond-mat/0004497) and was half of it in CuCl (whose measured phonon we took from memory), and holes, edges of d or f bands and compounds of Pb, Bi or Po weren't tested."}, "notes": ["Spin–orbit coupling is left out. Where an edge is made of the levels of U, other than s levels, it can change that carrier's mass severalfold, and the other values change with the mass.", "Masses are in electron masses, at the polar phonons' energy from each band edge, and α is the Fröhlich coupling. The model leaves out short-range forces, which can trap a carrier whatever its α.", "The remaining notes are on the crystal's structure and ground state.", "Where empty 5f levels set the gap, that in r²SCAN can be far narrower than a hybrid functional's, and we haven't tested it against measurement.", "With spin–orbit coupling a gap in r²SCAN is usually too narrow, so it needn't be nearer the real one than the gap without."], "caution": "Some of these results are doubtful; see the notes after them.", "values": {"electron_frohlich_coupling": null, "electron_polaron_binding_meV": null, "electron_polaron_mass_m_e": null, "hole_frohlich_coupling": null, "hole_polaron_binding_meV": null, "hole_polaron_mass_m_e": null, "mean_longitudinal_polar_phonon_meV": null}, "structure": {"cell": {"a": 8.702}, "sites": [["K", "8c", 0.25, 0.25, 0.25], ["Sr", "2a", 0, 0, 0], ["U", "6b", 0, 0.5, 0.5], ["O", "12d", 0.25, 0, 0.5], ["O", "12e", 0.2785, 0, 0]], "relaxed_in": "r²SCAN", "starting_structure": "a measured one from the Crystallography Open Database"}, "ground_state": {"method": "r²SCAN", "program": "dft", "energy_above_hull_meV_per_atom": 0, "magnetic_order": "none"}, "notes_on_the_results": {"notes": ["A vibration at Γ is imaginary, at 52i cm⁻¹, so the crystal would distort. That vibration's kinetic energy is 100% O.", "ε∞ is 4.05. What follows is for the undistorted crystal, and leaves out any vibration that stays imaginary with the long wave's own field. By the others, 1/ε∞ − 1/ε₀, as a mean over directions, is 0.183. The longitudinal polar modes that screen most lie between 23 and 96 meV. One mean stands for them only roughly. Of all this, only ε∞ counts as a value.", "Electrons: the conductivity mass is 18, and α uses ⟨√m⟩² = 17. Summed over the polar modes, α is 11.60, and with a mean phonon of 62 meV the length √(ħ/2mω) is 1.9 Å. The polaron is bound by 1060 meV, and its mass is 4400. The polaron's binding and mass are unsure, since so strongly coupled a carrier may well trap itself and hop, which a large polaron's model doesn't describe. None of these numbers for the electrons counts as a value, since the crystal would distort.", "Holes: the conductivity mass is 2.0, and α uses ⟨√m⟩² = 2.6, over 3 bands. Summed over the polar modes, α is 4.54, and with a mean phonon of 62 meV the length √(ħ/2mω) is 4.9 Å. The polaron is bound by 301 meV, and its mass is 8.5. With the band's anisotropy, the coupling is taken to add to the polaron's mass as α = 5.19 would in a round band. The bands' mixing, which is left out, would make the polaron heavier. By direction and band, the masses run from about 0.56 to 12 or more, so one mass stands for them only roughly. So heavy a carrier, with so short a length, may really be a small polaron, which this model doesn't describe. None of these numbers for the holes counts as a value, since the crystal would distort."]}, "run_times": {"this_property": ["r²SCAN DFPT Γ-point phonons, permittivity and Born charges with their ground state (20 atoms, 4×4×4 k-mesh, 4×4×4 k-mesh for the field's response in a reduced basis): 7.4 min on 16 vCPUs (AMD EPYC).", "r²SCAN single point with band energies, 2 runs (20 atoms, 3×3×3 k-mesh, bands at 49 k-points): 9 to 12 s each on 16 vCPUs (AMD EPYC).", "Together these used 2.1 vCPU-hours."]}}